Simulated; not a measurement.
{"property": "how strain changes a point defect's energies", "host": "zinc-blende ZnTe", "formula": "ZnTe", "defect": "vanadium on a site of Zn", "symbol": "V_Zn", "method": "Plane-wave PAW DFT, in a supercell of 256 sites with one k-point away from Γ, Gaussian smearing of 0.01 eV and no symmetry, at 0 K and without vibrations, dispersion or spin–orbit coupling. Each charge starts from its own lowest site, structure and spin, which a search of many sites, rebonded shapes and random moves had found in r²SCAN and HSE06, without strain. Other low shapes or spins were tried again here, and any that came lower was taken. HSE06 relaxed the atoms to 0.005 eV/Å without strain, and to 0.01 at each strain of the series. DD-r²SCAN and r²SCAN each moved the atoms again, without strain. Each method has its own lattice and elastic constants, and its cutoff's middle is 390 eV in HSE06, 450 eV in DD-r²SCAN and 450 eV in r²SCAN. DD-r²SCAN is a dielectric-dependent global hybrid on r²SCAN, whose 12.7% of exact exchange is the inverse of r²SCAN's optical permittivity. G₀W₀ gives only the slope of the host's gap, on r²SCAN's orbitals and lattice and among 6×6×6 k-points. Each relaxed cell was searched for lower electronic states, with an open shell's net spin held. A strained one starts from the unstrained structure and magnetic order, so another form may come lower under strain. Dipoles come from the stress less the perfect supercell's, averaged over the defect's own symmetry. Charged formation energies have Kumagai and Oba's correction, with r²SCAN's static permittivity and its slope in the strain. Their dipoles take the band edge's own slope, in place of the program's estimated offset.", "known_error": "Against measurements, and as a share of their mean size, HSE06 missed the volumes of 12 dopants in Si, Ge, GaAs and diamond by 20% on average, the pressure shifts of 16 levels in Si, Ge, GaAs and InP by 19%, and the traceless dipoles of 6 defects in Si and diamond by 26%, with every clear sign right. Most of those levels' shifts are largely the band's own. No other host was checked, and so no oxide or nitride.", "definitions": "Strain and stress are positive in tension. The conventional cell's a lies along x and its b in the plane of x and y, and tensors are listed as xx, yy, zz, yz, xz and xy. The elastic dipole is minus the formation energy's slope in the strain, with the atoms' chemical potentials fixed. The relaxation volume is that energy's slope in the pressure, where 1 Å³ is 6.24 meV/GPa. It's the crystal's change of volume at a fixed number of sites. An atom's listed neighbours are only its nearest, and may leave out bonds that are over about a tenth longer. A charged defect's values depend on where its electrons go, and have the Fermi level tied to the valence band's top unless they name the conduction band. Where a strain splits either edge, dipoles and slopes take its mean, while the series takes the highest valence state and the lowest conduction one. Under biaxial strain the crystal is a film on the named plane with a free face, and under uniaxial stress a bar along the named direction with free sides, both by linear elasticity. Slopes are for the printed orientation under each equivalent plane or direction. The series takes at each sign the one that lowers the energy most, as if the defect could turn. Each charge is oriented and turned by itself, so the difference of two charges' printed slopes needn't be a level's.", "notes": [], "host_crystal": {"space_group": "F-43m", "a_b_c_Å": {"HSE06": [6.146, 6.146, 6.146], "DD-r²SCAN": [6.111, 6.111, 6.111], "r²SCAN": [6.114, 6.114, 6.114]}, "volume_per_atom_Å3": {"HSE06": 29.02, "DD-r²SCAN": 28.53, "r²SCAN": 28.57}, "bulk_modulus_GPa": {"HSE06": 48, "DD-r²SCAN": 51, "r²SCAN": 50}, "elastic_constants_in_HSE06_GPa": {"C11": 69, "C12": 37, "C44": 32}, "band_gap_eV": {"HSE06": 2.16, "DD-r²SCAN": 2.5, "r²SCAN": 1.8}, "gap_under_pressure_meV_per_GPa": {"HSE06": 109.3, "DD-r²SCAN": 105.4, "r²SCAN": 101.0, "G₀W₀": 112.7}, "dipole_to_add_per_unit_charge_for_the_conduction_band_in_HSE06_eV": [5.2, 5.2, 5.2, 0.0, 0.0, 0.0]}, "states": [{"charge": 1, "net_spin_μB": 2, "structure_in_HSE06": {"point_group_within_0.04_Å": "-43m", "in_words": "One V has 4 Te at 2.66 to 2.67 Å, and lies on a site of Zn, which in the perfect crystal has 4 neighbours at a mean 2.66 Å. The largest moments, in μB, are 2.14 on V.", "nearest_atoms_Å": ["V 0.00 0.00 0.00", "Te -1.54 -1.54 -1.54", "Te 1.54 1.54 -1.54", "Te 1.54 -1.54 1.54", "Te -1.54 1.54 1.54"]}, "Bader_charges_and_volumes_in_HSE06": "V +1.27 e and 14.9 Å³; the perfect host's Te -0.64 e and 41.0 Å³; the perfect host's Zn +0.64 e and 17.0 Å³", "elastic_dipole_eV": {"HSE06": [2.3, 2.3, 2.3, 0.0, 0.0, 0.0], "DD-r²SCAN": [2.7, 2.7, 2.7, 0.0, 0.0, 0.0], "r²SCAN": [2.5, 2.5, 2.5, 0.0, 0.0, 0.0]}, "relaxation_volume_Å3": {"HSE06": 7.9, "DD-r²SCAN": 8.5, "r²SCAN": 7.9}, "relaxation_volume_with_the_Fermi_level_at_the_conduction_band_Å3": {"HSE06": 25.4, "DD-r²SCAN": 25.4, "r²SCAN": 24.1}, "slopes_of_the_formation_energy": {"meV_per_%_of_biaxial_strain": {"(0 0 1), (0 1 0), (1 0 0)": {"HSE06": -22, "DD-r²SCAN": -25, "r²SCAN": -23}}, "meV_per_%_of_strain_under_uniaxial_stress": {"[1 1 0], [1 -1 0], [1 0 -1], [0 1 1], [0 1 -1], [1 0 1]": {"HSE06": -11, "DD-r²SCAN": -12, "r²SCAN": -11}}}}, {"charge": 0, "net_spin_μB": 3, "structure_in_HSE06": {"point_group_within_0.04_Å": "3m", "in_words": "One V has 4 Te at 2.74 to 2.75 Å, and lies 0.15 Å from a site of Zn, which in the perfect crystal has 4 neighbours at a mean 2.66 Å. The largest moments, in μB, are 2.76 on V.", "nearest_atoms_Å": ["V 0.00 0.00 0.00", "Te -1.66 -1.66 -1.42", "Te 1.59 1.58 -1.58", "Te 1.43 -1.66 1.66", "Te -1.66 1.42 1.66"]}, "Bader_charges_and_volumes_in_HSE06": "V +1.13 e and 16.9 Å³", "elastic_dipole_eV": {"HSE06": [2.2, 2.2, 2.2, -0.9, -0.9, 0.9], "DD-r²SCAN": [2.5, 2.5, 2.5, -0.9, -0.9, 0.9], "r²SCAN": [2.1, 2.1, 2.1, -1.0, -1.0, 1.0]}, "relaxation_volume_Å3": {"HSE06": 7.3, "DD-r²SCAN": 7.9, "r²SCAN": 6.7}, "slopes_of_the_formation_energy": {"meV_per_%_of_biaxial_strain": {"(0 0 1), (0 1 0), (1 0 0)": {"HSE06": -20, "DD-r²SCAN": -23, "r²SCAN": -19}}, "meV_per_%_of_strain_under_uniaxial_stress": {"[1 1 0], [1 0 -1], [0 1 -1]": {"HSE06": -19, "DD-r²SCAN": -21, "r²SCAN": -19}, "[1 -1 0], [0 1 1], [1 0 1]": {"HSE06": -1, "DD-r²SCAN": -2, "r²SCAN": 0}}}}, {"charge": -1, "net_spin_μB": 4, "structure_in_HSE06": {"point_group_within_0.04_Å": "3m", "in_words": "One V has 4 Te at 2.73 to 2.77 Å, and lies on a site of Zn, which in the perfect crystal has 4 neighbours at a mean 2.66 Å. The largest moments, in μB, are 3.29 on V.", "nearest_atoms_Å": ["V 0.00 0.00 0.00", "Te 1.50 1.50 -1.71", "Te 1.50 -1.71 1.50", "Te -1.71 1.50 1.50", "Te -1.60 -1.60 -1.60"]}, "Bader_charges_and_volumes_in_HSE06": "V +0.80 e and 19.0 Å³", "elastic_dipole_eV": {"HSE06": [1.3, 1.3, 1.3, -0.9, -0.9, -0.9], "DD-r²SCAN": [1.6, 1.6, 1.6, -1.0, -1.0, -1.0], "r²SCAN": [1.4, 1.4, 1.4, -1.0, -1.0, -1.0]}, "relaxation_volume_Å3": {"HSE06": 4.5, "DD-r²SCAN": 5.0, "r²SCAN": 4.6}, "relaxation_volume_with_the_Fermi_level_at_the_conduction_band_Å3": {"HSE06": -13.0, "DD-r²SCAN": -11.9, "r²SCAN": -11.6}, "slopes_of_the_formation_energy": {"meV_per_%_of_biaxial_strain": {"(0 0 1), (0 1 0), (1 0 0)": {"HSE06": -13, "DD-r²SCAN": -14, "r²SCAN": -13}}, "meV_per_%_of_strain_under_uniaxial_stress": {"[1 1 0], [0 1 1], [1 0 1]": {"HSE06": 3, "DD-r²SCAN": 3, "r²SCAN": 4}, "[1 -1 0], [1 0 -1], [0 1 -1]": {"HSE06": -15, "DD-r²SCAN": -17, "r²SCAN": -17}}}}], "levels": [{"transition": "(+1/0)", "above_the_valence_band_eV": {"HSE06": 0.58, "DD-r²SCAN": 0.65, "r²SCAN": 0.57}, "growth_of_its_distance_from_the_valence_band_meV_per_GPa": {"HSE06": -4, "DD-r²SCAN": -4, "r²SCAN": -8}, "growth_of_its_distance_from_the_conduction_band_meV_per_GPa": {"HSE06": 113, "DD-r²SCAN": 109, "r²SCAN": 109}}, {"transition": "(0/-1)", "notes": ["In HSE06 and r²SCAN it lies outside the gap."], "above_the_valence_band_eV": {"HSE06": 2.24, "DD-r²SCAN": 2.35, "r²SCAN": 1.88}, "growth_of_its_distance_from_the_valence_band_meV_per_GPa": {"HSE06": -17, "DD-r²SCAN": -19, "r²SCAN": -13}, "growth_of_its_distance_from_the_conduction_band_meV_per_GPa": {"HSE06": 127, "DD-r²SCAN": 124, "r²SCAN": 114}}], "agreement_of_the_methods": "Each of the defect's volumes and slopes has 3 methods. Of the 15 that aren't close to zero, they agree on every sign, and their range is a median 11% of the largest size. They agree on the order of the charges' volumes.", "series_in_HSE06": {"hydrostatic_pressure": {"volume_change_%": [-1.5, 0.0, 1.5], "pressure_GPa": [0.74, 0.0, -0.69], "band_gap_eV": [2.234, 2.156, 2.078], "charge_+1": {"change_in_formation_energy_meV": [36, 0, -34], "the_same_at_the_conduction_band_meV": [114, 0, -112], "mean_distance_from_V_to_its_4_nearest_Te_Å": [2.654, 2.665, 2.675]}, "charge_0": {"change_in_formation_energy_meV": [33, 0, -32], "mean_distance_from_V_to_its_4_nearest_Te_Å": [2.731, 2.745, 2.759]}, "charge_-1": {"change_in_formation_energy_meV": [20, 0, -21], "mean_distance_from_V_to_its_4_nearest_Te_Å": [2.723, 2.737, 2.751]}, "(+1/0)_above_the_valence_band_eV": [0.572, 0.575, 0.578], "(0/-1)_above_the_valence_band_eV": [2.228, 2.241, 2.252], "notes": ["At 0 and +1.5%, (0/-1) lies in the conduction band, so the charge -1 isn't stable in the gap there, though the supercell holds it."]}, "biaxial_strain_on_(0 0 1)_unless_another_is_named": {"strain_%": [-2.0, -1.0, 0.0, 1.0, 2.0], "stress_GPa": [-1.41, -0.68, 0.0, 0.64, 1.24], "volume_change_per_unit_strain": 0.93, "band_gap_eV": [2.187, 2.174, 2.156, 2.055, 1.957], "rise_of_the_valence_top_beyond_its_mean_slope_meV": [60, 29, 0, 51, 98], "what_spin–orbit_coupling_would_add_to_that_rise_meV": [3, 2, 0, -24, -44], "charge_+1": {"change_in_formation_energy_meV": [98, 49, 0, 28, 50], "the_same_at_the_conduction_band_meV": [129, 67, 0, -72, -149], "mean_distance_from_V_to_its_4_nearest_Te_Å": [2.652, 2.658, 2.665, 2.671, 2.678]}, "charge_0": {"change_in_formation_energy_meV": [18, 13, 0, -36, -76], "mean_distance_from_V_to_its_4_nearest_Te_Å": [2.727, 2.736, 2.745, 2.752, 2.76]}, "charge_-1": {"change_in_formation_energy_meV": [-49, -19, 0, -68, -150], "mean_distance_from_V_to_its_4_nearest_Te_Å": [2.72, 2.729, 2.737, 2.746, 2.754]}, "(+1/0)_above_the_valence_band_eV": [0.496, 0.54, 0.575, 0.511, 0.45], "(0/-1)_above_the_valence_band_eV": [2.174, 2.208, 2.241, 2.209, 2.167], "notes": ["At -1%, 0, +1% and +2%, (0/-1) lies in the conduction band, so the charge -1 isn't stable in the gap there, though the supercell holds it."]}, "uniaxial_stress_along_[1 1 0]_unless_another_is_named": {"strain_%": [-1.0, 0.0, 1.0], "stress_GPa": [-0.66, 0.0, 0.64], "volume_change_per_unit_strain": 0.46, "band_gap_eV": [2.129, 2.156, 2.106], "rise_of_the_valence_top_beyond_its_mean_slope_meV": [48, 0, 25], "what_spin–orbit_coupling_would_add_to_that_rise_meV": [-22, 0, -2], "charge_+1": {"change_in_formation_energy_meV": [58, 0, 13], "the_same_at_the_conduction_band_meV": [31, 0, -36], "mean_distance_from_V_to_its_4_nearest_Te_Å": [2.662, 2.665, 2.668]}, "charge_0": {"direction": ["[1 -1 0]", null, "[1 1 0]"], "change_in_formation_energy_meV": [-0.0, 0, -34], "mean_distance_from_V_to_its_4_nearest_Te_Å": [2.741, 2.745, 2.748]}, "charge_-1": {"direction": ["[1 1 0]", null, "[1 -1 0]"], "change_in_formation_energy_meV": [-53, 0, -41], "mean_distance_from_V_to_its_4_nearest_Te_Å": [2.732, 2.737, 2.741]}, "(+1/0)_above_the_valence_band_eV": [0.517, 0.575, 0.528], "(0/-1)_above_the_valence_band_eV": [2.188, 2.241, 2.234], "notes": ["At -1%, 0 and +1%, (0/-1) lies in the conduction band, so the charge -1 isn't stable in the gap there, though the supercell holds it."]}}, "run_times": ["HSE06 relaxation and search for lower states of the perfect supercell, in the DFT code (256 atoms): 110 s on one H100.", "HSE06 relaxation and search for lower states, in the DFT code, 3 runs (256 atoms): 144 to 250 s each on one H100.", "HSE06 relaxations and searches for lower states under strain of the perfect supercell, in the DFT code, 4 runs (256 atoms): 214 to 430 s each on one H100.", "HSE06 relaxations and searches for lower states under strain, in the DFT code, 3 runs (256 atoms): 951 to 2,011 s each on one H100.", "r²SCAN relaxation and search for lower states of the perfect supercell, in the DFT code (256 atoms): 494 s on 32 vCPUs (AMD EPYC).", "r²SCAN relaxation, in the DFT code, 2 runs (256 atoms): 851 to 878 s each on 32 vCPUs (AMD EPYC 9755).", "DD-r²SCAN relaxation and search for lower states of the perfect supercell, in the DFT code (256 atoms): 155 s on one H100.", "DD-r²SCAN relaxation and search for lower states, in the DFT code, 3 runs (256 atoms): 175 to 312 s each on one H100.", "r²SCAN relaxation and search for lower states, in the DFT code, 3 runs (256 atoms): 982 to 2,180 s each on 32 vCPUs (AMD EPYC 9755, Intel Xeon 6975P-C)."]}